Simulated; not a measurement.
{"defect": "a vacancy of O", "place": "5.2 Å from the electrode's outer plane at interface 2, in the amorphous HfO₂", "stack": "amorphous HfO₂ between Pt(111) electrodes", "series": ["A vacancy of O, in a stack of amorphous HfO₂ between Pt(111) electrodes, by its depth"], "model": "The clean cell has 213 atoms and an area of 101 Å², with sides of 10.0 and 10.0 Å. It repeats the electrode and the oxide with no vacuum, so it's a shorted capacitor with two interfaces, whose outer planes of metal are 19.1 Å apart. The electrode is 5 atomic planes of fcc Pt(111). It has r²SCAN's lattice. The oxide has its exact formula, with no further oxygen for the electrode. So thin a glass lies partly in layers along the electrodes. The learned potential PET-MAD melted the oxide and cooled it over 19 ps to its bulk's density, with springs that kept the electrode whole and the layers from mixing. r²SCAN took the lowest of 3 such stacks, tried 28 local disturbances on it (none of the last round lowered it by over 0.06 eV), and relaxed its atoms and period. It is one model, and a real interface has many structures. A barrier comes from a straight line through the oxide's inner potentials, extended towards the metal, though in a glass they can bend. ", "method": "Plane-wave PAW DFT, with waves that fade out about a cutoff of 510 eV and end at 561, a shifted 2×2×1 k-mesh and 0.2 eV of Gaussian smearing, extrapolated to none. The meta-GGA r²SCAN and the screened hybrid HSE06 each relaxed all the atoms, and the meta-GGA LAK is a single point on r²SCAN's structures. Each functional's last run had a search for lower electronic states, and a free spin unless a note says otherwise. A hybrid gives the oxide the widest gap of these, and is the least suited to the metal. The learned potential PET-MAD relaxed 11 starts at this site. r²SCAN relaxed 3 of the resulting forms and the unrelaxed site, and then the lowest with its ions moved as for a higher and a lower charge. HSE06 began from r²SCAN's lowest, from any near rival of another charge, from the unrelaxed site, and with those moves if a level lay near the Fermi level. Before r²SCAN's lowest form was chosen, another learned potential relaxed 64 distortions of the best so far, and r²SCAN relaxed 1 of the new forms that it gave. The lattice is the clean stack's. Every formation energy includes r²SCAN's step to a 4×4×1 mesh, which is −0.01 eV. The oxide's band edges are its bulk's in the same functional, lined up by the potential at its inner atoms. A glass's lie in the tails of its bands. The cell is neutral, so any charge on the defect comes from the electrodes, whose Fermi level sets it. Every value is for this cell's 9.9 × 10¹³ defects per cm², with no correction to a lone defect. Inside the oxide that density favours smaller charges, lowers a positive defect's levels and raises a negative one's. No value has vibrations or temperature.", "known_errors": "Against 10 measured barriers for electrons, in stacks with stoichiometric interfaces, HSE06 was 1.34 eV off on average (42% of their size), mostly too low. That failed our check, as it did no better between like cases than predicting no change. Against 8 measured barriers for electrons, in stacks with oxidised interfaces, HSE06 was 0.80 eV off on average (25% of their size), mostly too low. That failed our check, as it did no better between like cases than predicting no change. A defect's shift of the barrier had the measured sign in 9 of 9 cases in HSE06, as a median over sites, though 7 of those medians were under 0.1 eV. No formation energy or size of a shift was checked. Where this model's barriers differ from a real gate's, a defect inside the oxide can take another charge there, and its energy differs by about its charge times that. In r²SCAN, doubling the cell's area (at one k-point) lowered the formation energies of charged defects inside the oxide by 0.07 to 0.21 eV in HfO₂ (four cases, averaging 3.5% of their mean size) and by 0.4 to 0.5 eV in SiO₂ (three, 23%). It moved two in amorphous Al₂O₃ by −0.1 and +0.7 eV, the second of which had rebuilt the small cell's glass, and two at an interface by up to 0.06 eV. A harder search, from other random starts, agreed within 0.02 eV in 22 of 23 sampled cases, and lowered one O vacancy in a glass by 1.4 eV (23%). Both used only PET-MAD. Further starts from another learned potential lowered 5 of 50 cases by over 0.1 eV, by a median of 0.4 eV (19%) and up to 4.8, and the method says whether this case had those. No search annealed, so a lower form can still be missed, above all in a glass.", "notes": ["By a continuum model that is good to about a factor of two, with a charge of +2 its periodic copies raise the formation energy by roughly 0.1 eV, against a lone defect's between the same electrodes.", "With a free spin HSE06 makes a false magnet of this electrode (0.46 μB on its average atom), so its values here have no spin.", "With a free spin LAK makes a false magnet of this electrode (0.43 μB on its average atom), so its values here have no spin."], "conventions": "A formation energy exchanges atoms with O₂ molecules. Edges and peaks count from the Fermi level, and the near atoms' places from the defect, with z rising through the oxide from interface 1 to 2. The barrier runs from the Fermi level to the oxide's conduction edge, and HSE06's is for its own relaxed stack. The bands' shift fades towards a far electrode because the two are shorted. A peak is one in the density of Kohn–Sham states on the oxide's atoms near the defect, between −5 and +2.8 eV, and isn't a charge transition level. An orbital of both spins that lay wholly on those atoms would count as two states. The defect's charge state counts from the clean site, and is inferred from the count of electrons, the spin and the electrode's gain of Bader electrons, where those agree. Other charge states are given if they were found within 0.7 eV in r²SCAN, or 0.35 in HSE06. The electrode's gain is a tenth to four fifths of the charge, since the oxide's polarisation offsets part of it, and its outer layer can take part. The energy of moving this site's O atom elsewhere is the vacancy's formation energy plus that of the O in its new place, in a separate cell with r²SCAN's structure, so the two don't interact. A negative scavenging energy means that the electrode's interior would take it. An O that is added at the interface often takes another's site and pushes that one along it or into the oxide, so its energy depends on this model's structure.", "the_site_in_the_clean_stack_in_r²SCAN": [{"atom": "O82", "bonds_angstrom": ["Hf 2.12", "Hf 2.18", "Hf 2.19", "Hf 2.32"], "bader_charge": -1.35}], "formation_energy_eV": {"HSE06": 1.38, "LAK": 1.65, "r²SCAN": 1.82}, "inferred_charge_state": {"HSE06": "+2", "LAK": "+2", "r²SCAN": "+2"}, "scavenging_energies_eV": {"between the electrode's inner atoms": {"HSE06": 2.33, "LAK": 2.62, "r²SCAN": 2.84}}, "moving_its_O_to_the_nearer_interface_eV": {"HSE06": 0.18, "LAK": 0.19, "r²SCAN": 0.27}, "electron_barrier_of_the_clean_interface_eV": {"HSE06": 3.3, "LAK": 2.94, "r²SCAN": 2.88}, "agreement_of_the_functionals": {"formation_energy": "the same sign in all, with a spread of 0.44 eV, or 27% of its mean size"}, "relaxed_structure": {"HSE06": {"bonds_angstrom": {"Hf175": {"O201": 2.05, "O194": 2.06, "O138": 2.08, "O171": 2.1, "O124": 2.14, "O191": 2.16, "O111": 2.8}, "Hf97": {"O165": 1.98, "O124": 2.03, "O177": 2.08, "O157": 2.14, "O171": 2.16, "O188": 2.17}, "Hf151": {"O130": 2.01, "O181": 2.07, "O114": 2.07, "O165": 2.14, "O94": 2.16, "O212": 2.17, "O203": 2.38}, "Hf178": {"O194": 2.04, "O117": 2.06, "O91": 2.07, "O114": 2.11, "O181": 2.14, "Pt2": 3.16}}, "distances_across_the_vacancy_angstrom": {"Hf151–Hf178": {"now": 3.28, "clean": 3.08}, "Hf175–Hf97": {"now": 3.2, "clean": 3.09}, "Hf97–Hf151": {"now": 3.6, "clean": 3.26}, "Hf175–Hf178": {"now": 3.65, "clean": 3.38}, "Hf175–Hf151": {"now": 4.87, "clean": 4.21}, "Hf97–Hf178": {"now": 4.38, "clean": 4.26}}, "new_bonds_between_host_atoms_angstrom": {"O94–Hf151": 2.16, "Hf151–O203": 2.38}, "broken_bonds_angstrom": {"Hf151–O172": 3.5, "O171–Hf196": 2.91}, "largest_move_of_a_host_atom_angstrom": {"within 5 Å": 0.8, "beyond": 0.17}, "near_atoms_angstrom": {"O124": [-1.12, 1.27, 0.68], "Hf97": [-2.03, 0.06, -0.67], "O194": [1.82, 1.02, 0.61], "Hf175": [0.46, 2.07, -0.53], "O114": [-0.45, -1.36, 1.71], "O181": [1.71, -1.45, 0.29], "O165": [-1.1, -1.62, -1.16], "O171": [-0.62, 1.02, -1.99], "Hf178": [1.35, -0.32, 2.08], "Hf151": [0.08, -2.72, 0.25], "Hf197": [2.78, -0.23, -1.01], "O172": [1.51, -1.0, -2.45], "O191": [1.82, 1.4, -2.06], "O117": [0.13, 1.02, 3.06], "O157": [-3.12, -0.9, 0.9], "Hf210": [-1.59, 2.06, 2.59], "O201": [-0.96, 3.49, -0.98], "O188": [-3.2, 1.71, -1.46], "O111": [-0.29, 3.61, 1.69], "O212": [1.26, -3.58, -1.35], "O177": [-3.6, -0.89, -1.64], "O138": [1.67, 3.7, -0.99], "O91": [3.28, -0.86, 2.59], "O130": [-1.1, -4.16, -0.51], "O203": [-1.06, -3.84, 2.01], "O94": [1.42, -4.09, 1.23], "Pt2": [1.24, -1.24, 5.1]}}, "r²SCAN": {"bonds_angstrom": {"Hf175": {"O194": 2.04, "O201": 2.06, "O111": 2.09, "O138": 2.1, "O124": 2.18, "O117": 2.26, "O191": 2.76}, "Hf97": {"O165": 2.01, "O124": 2.03, "O177": 2.1, "O171": 2.11, "O188": 2.16, "O157": 2.19}, "Hf151": {"O130": 2.06, "O181": 2.08, "O165": 2.09, "O114": 2.12, "O94": 2.16, "O212": 2.17, "O203": 2.35}, "Hf178": {"O117": 2.01, "O91": 2.08, "O181": 2.08, "O194": 2.11, "O114": 2.12, "Pt2": 3.1}}, "distances_across_the_vacancy_angstrom": {"Hf151–Hf178": {"now": 3.28, "clean": 3.09}, "Hf175–Hf97": {"now": 3.65, "clean": 3.1}, "Hf97–Hf151": {"now": 3.6, "clean": 3.28}, "Hf175–Hf178": {"now": 3.27, "clean": 3.37}, "Hf175–Hf151": {"now": 4.95, "clean": 4.22}, "Hf97–Hf178": {"now": 4.42, "clean": 4.29}}, "new_bonds_between_host_atoms_angstrom": {"O109–Hf140": 2.65, "O117–Hf175": 2.26, "Hf151–O203": 2.35}, "broken_bonds_angstrom": {"Pt14–O117": 3.13, "Hf151–O172": 3.52, "O171–Hf175": 3.52}, "largest_move_of_a_host_atom_angstrom": {"within 5 Å": 0.98, "beyond": 0.35}}}, "other_minima_without_the_electronic_search": {"HSE06": [{"eV_higher": 0.08}, {"eV_higher": 0.15}], "r²SCAN": [{"eV_higher": 0.07}]}, "electrons": {"HSE06": {"oxide_edges_nearest_the_defect_in_the_clean_stack_eV": {"valence": -2.3, "conduction": 3.26}, "those_edges_as_the_layer_of_defects_shifts_them_eV": {"valence": -2.75, "conduction": 2.81}, "peaks_that_it_adds_in_that_gap": "none found", "bader_electrons_gained_by_the_electrode": 0.9, "bader_charges": {"Hf175": 2.73, "Hf97": 2.73, "Hf151": 2.74, "Hf178": 2.71}, "their_changes_from_the_clean_stack": {"Hf175": -0.04, "Hf97": -0.01, "Hf151": 0.01, "Hf178": -0.02}, "shift_of_the_oxide's_bands_eV_by_distance_from_that_interface": {"4 Å": -0.48, "8 Å": -0.41, "10 Å": -0.33, "13 Å": -0.25, "15 Å": -0.14}}, "LAK": {"oxide_edges_nearest_the_defect_in_the_clean_stack_eV": {"valence": -1.68, "conduction": 2.91}, "those_edges_as_the_layer_of_defects_shifts_them_eV": {"valence": -1.89, "conduction": 2.7}, "peaks_that_it_adds_in_that_gap": [{"eV": 2.67, "state": "empty", "states_on_the_near_atoms": 2.0, "mostly_on": ["Hf175", "Hf151"]}], "bader_electrons_gained_by_the_electrode": 0.92, "bader_charges": {"Hf175": 2.74, "Hf97": 2.75, "Hf151": 2.76, "Hf178": 2.67}, "their_changes_from_the_clean_stack": {"Hf175": -0.03, "Hf97": -0.01, "Hf151": 0.02, "Hf178": -0.05}, "shift_of_the_oxide's_bands_eV_by_distance_from_that_interface": {"4 Å": -0.24, "8 Å": -0.06, "10 Å": -0.03, "13 Å": -0.03, "15 Å": -0.03}}, "r²SCAN": {"oxide_edges_nearest_the_defect_in_the_clean_stack_eV": {"valence": -1.6, "conduction": 2.84}, "those_edges_as_the_layer_of_defects_shifts_them_eV": {"valence": -1.8, "conduction": 2.64}, "peaks_that_it_adds_in_that_gap": "none found", "bader_electrons_gained_by_the_electrode": 0.88, "bader_charges": {"Hf175": 2.69, "Hf97": 2.7, "Hf151": 2.7, "Hf178": 2.63}, "their_changes_from_the_clean_stack": {"Hf175": -0.03, "Hf97": 0.0, "Hf151": 0.02, "Hf178": -0.05}, "spin_on_the_near_atoms_muB": 0.0, "shift_of_the_oxide's_bands_eV_by_distance_from_that_interface": {"4 Å": -0.24, "8 Å": -0.07, "10 Å": -0.03, "13 Å": -0.03, "15 Å": -0.03}}}, "run_times": ["search of the defect's forms with the learned potential PET-MAD, 3 runs (212 to 214 atoms): 288 to 365 s each on 16 vCPUs (AMD EPYC).", "relaxation with r²SCAN, 15 runs (213 to 214 atoms): 173 to 722 s each on 16 vCPUs (AMD EPYC, Intel Xeon).", "single point with r²SCAN, 9 runs (212 to 214 atoms): 204 to 1,307 s each on 32 vCPUs (AMD EPYC, AMD EPYC 9755, Intel Xeon).", "relaxation with r²SCAN, 7 runs (212 atoms): 838 to 1,505 s each on 32 vCPUs (AMD EPYC 9755).", "relaxations with a learned potential, and not DFT, 3 runs (212 to 214 atoms): 4 to 14 s each on one shared H100.", "single point with r²SCAN (212 atoms): 16 s on one H100.", "relaxation with r²SCAN (213 atoms): 16 s on one H100.", "single point with HSE06, 5 runs (213 to 214 atoms): 67 to 437 s each on one H200.", "relaxation with HSE06 (213 atoms): 41 s on one H200.", "relaxation with HSE06, 3 runs (212 atoms): 25 to 49 s each on one H100.", "relaxation with HSE06 (212 atoms): 1,301 s on 32 vCPUs (AMD EPYC 9755).", "single point with HSE06, 3 runs (212 atoms): 3,955 to 6,473 s each on 32 vCPUs (AMD EPYC 9755, Intel Xeon).", "single point with LAK (213 atoms): 2,250 s on 32 vCPUs (AMD EPYC).", "single point with LAK, 3 runs (213 to 214 atoms): 435 to 1,148 s each on 16 vCPUs (AMD EPYC, Intel Xeon).", "single point with LAK, 3 runs (212 atoms): 22 s each on one H100.", "survey of an interstitial's places with the learned potential PET-MAD, 2 runs (214 atoms): 196 to 223 s each on 16 vCPUs (AMD EPYC, Intel Xeon).", "single point with PBEsol, 3 runs (213 to 214 atoms): 351 to 649 s each on 32 vCPUs (AMD EPYC)."]}